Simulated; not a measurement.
{"formula": "CaLaV2O6", "space_group": "Pm", "property": "magnetic ground state among collinear orders", "method": {"name": "r²SCAN+U (U = 1 eV on V)", "program": "dft", "known_error": "On oxides and halides with a U in our tests, it told rightly whether a magnet has a net moment or is an antiferromagnet in 158 of 184, missed measured ordered moments by 0.3 μB on average, and gave an order to 10 of 11 that really have none. Its competing phases and elements may have used any of our builds. Put on one zero, their energies agreed within 0.13 meV per atom in nine of ten, but about one magnetic run in fifty ended in another state."}, "notes": ["The moments are spins alone, and a site's is that within a sphere whose radius is about 0.4 of its atom's shortest bond.", "A label such as V2 counts that element's sites, in the structure's order.", "In our tests on oxides, the gap in r²SCAN with a U missed measured ones by 0.5 eV on average, and was about as often too wide as too narrow.", "With a U, an order of the d orbitals can distort a crystal far more than it really does."], "caution": "Some of these results are doubtful; see the notes after them.", "structure": {"cell": {"a": 5.438, "b": 7.734, "c": 5.446, "beta": 90.43}, "sites": [["Ca", "1a", 0, 0, 0], ["Ca", "1b", 0.498, 0.5, 0.5732], ["La", "1a", 0.4873, 0, 0.5085], ["La", "1b", 0.9886, 0.5, 0.0593], ["V", "2c", 0.4921, 0.2495, 0.035], ["V", "2c", 0.9913, 0.2503, 0.5349], ["O", "1a", 0.5691, 0, 0.0466], ["O", "1a", 0.9292, 0, 0.5543], ["O", "1b", 0.0637, 0.5, 0.5223], ["O", "1b", 0.4251, 0.5, 0.0178], ["O", "2c", 0.2042, 0.2101, 0.2514], ["O", "2c", 0.2816, 0.2179, 0.7659], ["O", "2c", 0.6928, 0.2865, 0.3103], ["O", "2c", 0.7715, 0.2851, 0.8138]], "relaxed_in": "r²SCAN+U (U = 1 eV on V)", "starting_structure": "a guess, made by putting other elements into another crystal's structure, and relaxing or resizing it with learned potentials"}, "values": {"magnetic_order": "antiferromagnetic", "kind_of_order_is_decided_in_this_method": true, "net_moment_μB_per_formula_unit": 0.0, "site_moments_μB": {"V2": [1.36, -1.36], "V1": [0.89, -0.89], "O7": [0.03, -0.03]}, "list_of_orders_from_another_structure_or_filling": [{"order": "the ground state's order (spins opposed in none of the V–V pairs at 3.84 Å, all at 3.86 Å, all at 3.88 Å, none at 5.44 Å and all at 5.46 Å)", "energy_meV_per_magnetic_atom": -28}, {"order": "spins opposed in half of the V–V pairs at 3.84 Å, all at 3.86 Å, all at 3.88 Å, all at 5.44 Å and half at 5.46 Å", "energy_meV_per_magnetic_atom": -13.2}, {"order": "spins opposed in half of the V–V pairs at 3.84 Å, all at 3.86 Å, all at 3.88 Å, half at 5.44 Å and half at 5.46 Å", "energy_meV_per_magnetic_atom": -0.8}, {"order": "parallel spins", "energy_meV_per_magnetic_atom": 0}, {"order": "spins opposed in all of the V–V pairs at 3.84 Å, all at 3.86 Å, all at 3.88 Å, none at 5.44 Å and none at 5.46 Å", "energy_meV_per_magnetic_atom": 55}]}, "ground_state": {"method": "r²SCAN+U", "program": "dft", "energy_above_hull_meV_per_atom": 0}, "notes_on_the_results": {"notes": ["By their coarse meshes of k-points, the list's energies can be several meV off.", "The runs in the list of orders had another structure, spin state or filling of the orbitals than the ground state, so their energies don't measure the coupling of its spins.", "The crystal's structure is within 0.1 Å of space group Pmn2_1.", "The crystal's relaxation began in space group Pmn2_1 with 20 atoms in the primitive cell, and didn't keep that symmetry.", "Spins are parallel out to 3.83 Å, and opposed in all of the V1–V1 pairs at 3.86 Å and in none of the V1–V2 pairs at 3.86 Å. The spins form alternating (010) layers, 3.9 Å apart. The pairs that O bridges at over 140° are V–O–V at 3.83 Å (156 to 160°), all parallel; and V–O–V at 3.86 Å (155 to 159°), half opposed.", "This is the lowest state found from 15 collinear starts. The list's distances and energies, per V, are from rougher runs with fewer k-points, on the structure to which parallel spins first relaxed. With the two compared states relaxed and with the full k-points, this state lies 32 meV per V below parallel spins. The list leaves out further states, from +5.8 up. In the list, the states at −28, −0.8, 0 and +55 are metals.", "Parallel spins gain 23 meV per V by a distortion that changes the crystal's symmetry, to which an opposed order led, and the comparison allows for that.", "The electrons with a U may settle in several states, and this is the lowest that a search found in this cell. The orbitals with a U have less symmetry than the starting structure, and the atoms were free to follow."]}}